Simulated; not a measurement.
{"material": "amorphous SiO₂/largely crystalline HfO₂ with an oxide layer of 50% P and 50% Y", "family": "dipole layers between amorphous silica and largely crystalline hafnia", "design": {"dopant": "P", "codopant": "Y", "share": 50}, "added_cations_1e14_per_cm2": {"P": 3.63, "Y": 3.63}, "method": "Learned potentials made this structure. NEP89 quenched the two films, and PET-MAD relaxed them, and then, with every mass set to 25 u, melted the middle of the stack at 5000 K, held it at 3200 K for 4.5 ps, cooled it to 1400 K in 9 ps and then to 100 K, and relaxed it. r²SCAN at 500 eV (PAW, Γ point, dipole correction) then relaxed it for up to 12 steps, towards 0.12 eV/Å. Atoms tagged 0 stayed where the potentials put them, and those tagged 2 moved as one body. A threshold shift is the vacuum step of a blank, which is the same stack with a layer of HfO₂, less this stack's. In trials with P alone, no chain of bonds joined the silica to the hafnia in 3 of 16 cells. The shift of such a cell is that of two separate faces with the oxide between them, and not of a bonded gate stack.", "check_against_measurements": "This method missed its check: for six elements, differences between mean shifts were 0.32 V off, where 0.25 was allowed and predicting no change gives 0.44. That supports a large change's direction, and not its size. The other quantities are unchecked. No measured shift was compared for P. Measured with Y alone, in other stacks: −0.14 V for 0.1 nm of its oxide, and −0.22 V for 0.7 nm (Zheng et al., IEEE Transactions on Electron Devices, 2022).", "limits": "There is no silicon channel, gate metal or fixed charge, and the layer was put at the interface by hand. The potentials have no explicit long-range electrostatics. PET-MAD's energies favour large dipoles more than r²SCAN's do, so it probably exaggerates differences between layers. The slab's free faces can set its gap.", "note": "This is one small glass. Its step scatters by about 0.8 V from glass to glass, so only the mean of many is a prediction. A state's shares are as the DFT code divides it among the atoms, and another division would give other shares.", "caution": "Some of these results are doubtful; see the notes after them.", "zero_of_the_shifts": "The blank only adds HfO₂ to HfO₂, which should shift nothing, yet its vacuum step lies 0.26 ± 0.05 V from that of the stack with no layer, for an unknown cause. So the zero of these shifts is unsure by about that much, and those from the blank were mostly more negative than the measured ones.", "threshold_shift_of_all_cells_V": {"mean": -0.352, "standard_error": 0.103, "cells": 126, "mean_from_the_stack_with_no_layer": -0.091}, "r2SCAN": {"vacuum_step_hafnia_less_silica_eV": -1.366, "slab_gap_eV": 4.211, "highest_filled_state_shares": {"O": 0.95, "Si": 0.04, "Hf": 0.0, "P": 0.0, "Y": 0.01}, "lowest_empty_state_shares": {"O": 0.39, "Si": 0.0, "Hf": 0.61, "P": 0.0, "Y": 0.0}, "threshold_shift_V": 0.819, "largest_force_left_eV_per_angstrom": 0.053, "dopants": {"P": {"effective_coordination_number": 3.85, "oxygen_bond_angstrom": 1.534, "share_of_its_oxygens_on_Si": 0.13, "share_of_its_oxygens_on_Hf": 0.47}, "Y": {"effective_coordination_number": 4.91, "oxygen_bond_angstrom": 2.214, "share_of_its_oxygens_on_Si": 0.16, "share_of_its_oxygens_on_Hf": 0.58}}, "Si_O_Si_bridges": 44, "oxygens_on_one_Si": 8, "O_O_bonds": 0}, "structure_from_the_learned_potentials": {"cell_angstrom": [10.5, 10.5, 30.0], "elements": "O O Si Si O O O O O Si O O O Si Si Si O O Si O Si O O Si O Si O Si O O O O O O O Si Si O Si O Si Si Si O O O Si Si O Si O O O O Si O O Si O O O O O O Si O O O O O Si O Hf O O O O Hf Hf Hf O O O O O Hf O Hf O Hf O O O O Hf Hf O O Hf O O O Hf Hf Hf O O O O Hf O O Hf O O Hf Hf O O O O O O O O Hf O Hf O O O O Hf O O O Hf Hf O Hf O O Hf O O O P O Y Y P O O O O O O O O Y O O O O Y O P P", "tags": "010111000101001111101011001110110110000000100001010000011011101101010011221212221111212121112222121211121222112221121122122111121112122122211212111111111111111111111111", "positions_angstrom": [[4.548, 9.423, 6.397], [9.838, 3.615, 9.403], [1.286, 8.733, 9.006], [0.667, 2.721, 9.756], [4.652, 3.508, 10.615], [3.614, 1.158, 11.016], [8.358, 1.677, 8.567], [8.595, 7.397, 7.861], [8.01, 4.345, 7.672], [5.063, 7.347, 9.96], [7.079, 8.586, 5.908], [0.289, 1.692, 10.956], [4.397, 6.359, 8.784], [4.321, 5.8, 7.288], [6.113, 9.504, 13.939], [2.978, 1.462, 12.508], [8.357, 8.894, 10.305], [7.544, 5.146, 12.36], [8.749, 5.986, 11.66], [0.946, 1.65, 8.549], [7.938, 7.631, 9.322], [2.76, 8.645, 8.319], [5.923, 1.337, 9.795], [5.126, 1.775, 14.336], [8.089, 6.135, 5.681], [7.242, 4.876, 6.328], [7.377, 9.411, 12.906], [4.458, 2.04, 9.894], [4.798, 8.962, 13.269], [6.336, 0.711, 5.425], [4.07, 8.435, 10.515], [5.755, 6.725, 11.357], [6.229, 2.314, 7.465], [6.574, 6.571, 14.155], [5.01, 2.786, 15.553], [0.662, 1.818, 6.939], [0.393, 9.435, 6.332], [3.767, 2.085, 8.399], [6.037, 2.273, 5.867], [2.039, 2.406, 6.363], [8.977, 3.139, 8.136], [6.831, 1.205, 8.465], [0.557, 0.181, 11.418], [0.237, 0.528, 6.032], [6.647, 10.227, 7.844], [4.456, 2.57, 5.726], [3.451, 2.866, 6.982], [8.569, 8.945, 11.929], [1.895, 8.942, 5.89], [4.473, 3.612, 12.234], [9.952, 2.892, 6.854], [6.951, 3.549, 5.356], [3.434, 4.455, 7.264], [9.718, 8.455, 5.738], [8.378, 7.651, 6.273], [2.932, 3.102, 12.583], [1.746, 3.873, 10.034], [3.227, 8.516, 6.745], [9.8, 9.997, 12.134], [10.157, 5.248, 11.677], [1.732, 0.399, 12.549], [3.613, 6.975, 6.417], [5.485, 2.534, 12.921], [6.359, 7.821, 9.105], [6.135, 9.835, 6.347], [8.322, 6.279, 10.124], [0.512, 7.299, 9.183], [7.916, 0.709, 17.11], [0.296, 9.447, 7.945], [5.799, 5.492, 6.722], [6.148, 5.913, 12.69], [1.291, 9.6, 10.419], [1.45, 0.084, 23.115], [5.284, 8.839, 22.636], [8.741, 5.354, 18.994], [0.081, 0.088, 24.588], [8.998, 7.357, 20.388], [9.287, 1.834, 24.215], [1.449, 7.084, 23.114], [9.287, 8.833, 24.218], [2.666, 3.558, 17.149], [0.271, 9.137, 16.365], [3.894, 0.094, 20.867], [8.884, 8.84, 18.147], [5.33, 7.087, 24.594], [7.506, 6.984, 18.91], [8.141, 0.084, 24.643], [4.984, 5.372, 20.501], [2.561, 1.834, 22.831], [10.167, 5.5, 20.464], [3.933, 3.592, 20.738], [2.466, 7.868, 16.805], [0.082, 7.087, 24.588], [8.141, 3.585, 24.642], [4.034, 8.833, 24.219], [6.698, 7.085, 23.12], [6.43, 8.855, 18.968], [0.034, 5.34, 22.63], [2.544, 0.121, 19.327], [7.809, 1.835, 22.831], [3.711, 5.226, 18.797], [9.104, 0.083, 20.386], [7.651, 3.662, 19.338], [1.449, 3.585, 23.114], [4.975, 8.791, 20.501], [8.141, 7.084, 24.644], [5.33, 0.086, 24.592], [7.81, 5.336, 22.83], [6.47, 1.84, 19.132], [5.036, 1.814, 20.564], [7.812, 8.834, 22.832], [5.33, 3.586, 24.594], [4.033, 5.334, 24.22], [2.186, 6.674, 11.702], [1.28, 3.291, 20.991], [4.034, 1.833, 24.22], [7.513, 0.068, 19.112], [3.68, 1.76, 18.982], [0.035, 8.839, 22.631], [5.283, 5.339, 22.636], [3.888, 7.049, 20.692], [0.081, 3.586, 24.586], [2.889, 3.585, 24.642], [9.048, 2.107, 18.73], [1.151, 1.806, 18.785], [10.365, 1.906, 20.466], [6.433, 6.987, 20.781], [6.699, 0.084, 23.12], [6.421, 0.047, 20.946], [9.203, 3.598, 20.736], [7.296, 6.84, 16.722], [2.889, 0.084, 24.642], [1.099, 5.776, 10.467], [0.034, 1.839, 22.629], [2.563, 8.835, 22.828], [1.17, 0.114, 20.937], [9.286, 5.334, 24.216], [6.698, 3.585, 23.12], [5.283, 1.84, 22.636], [2.478, 3.575, 19.272], [2.098, 9.102, 14.604], [2.888, 7.084, 24.641], [10.235, 8.884, 20.652], [2.562, 5.335, 22.829], [2.352, 10.406, 16.833], [3.545, 8.944, 19.031], [6.266, 7.098, 15.618], [6.238, 5.202, 18.799], [4.779, 4.406, 16.928], [1.517, 1.941, 16.564], [10.32, 8.496, 17.718], [8.944, 7.438, 12.398], [0.111, 7.044, 17.835], [6.284, 8.636, 15.377], [7.678, 3.288, 17.15], [1.108, 5.093, 19.218], [4.827, 5.008, 12.945], [1.026, 7.205, 20.906], [6.121, 0.524, 14.507], [2.963, 8.59, 12.321], [4.966, 6.413, 16.023], [3.648, 1.094, 13.949], [0.75, 9.2, 18.823], [6.447, 3.656, 20.99], [2.351, 7.006, 18.907], [9.849, 2.186, 16.301], [1.962, 9.074, 16.079], [8.607, 2.069, 17.17]]}, "structure_after_r2SCAN": {"cell_angstrom": [10.5, 10.5, 30.0], "elements": "O O Si Si O O O O O Si O O O Si Si Si O O Si O Si O O Si O Si O Si O O O O O O O Si Si O Si O Si Si Si O O O Si Si O Si O O O O Si O O Si O O O O O O Si O O O O O Si O Hf O O O O Hf Hf Hf O O O O O Hf O Hf O Hf O O O O Hf Hf O O Hf O O O Hf Hf Hf O O O O Hf O O Hf O O Hf Hf O O O O O O O O Hf O Hf O O O O Hf O O O Hf Hf O Hf O O Hf O O O P O Y Y P O O O O O O O O Y O O O O Y O P P", "tags": "010111000101001111101011001110110110000000100001010000011011101101010011221212221111212121112222121211121222112221121122122111121112122122211212111111111111111111111111", "positions_angstrom": [[4.548, 9.423, 6.397], [9.845, 3.605, 9.406], [1.286, 8.733, 9.006], [0.649, 2.679, 9.768], [4.643, 3.473, 10.564], [3.575, 1.11, 10.982], [8.358, 1.677, 8.567], [8.595, 7.397, 7.861], [8.01, 4.345, 7.672], [5.13, 7.321, 9.902], [7.079, 8.586, 5.908], [0.227, 1.632, 10.936], [4.397, 6.359, 8.784], [4.321, 5.8, 7.288], [6.18, 9.325, 13.85], [2.993, 1.423, 12.486], [8.468, 8.827, 10.286], [7.642, 5.003, 12.21], [8.872, 5.892, 11.615], [0.946, 1.65, 8.549], [8.011, 7.576, 9.329], [2.76, 8.645, 8.319], [5.918, 1.31, 9.792], [5.228, 1.598, 14.19], [8.089, 6.135, 5.681], [7.242, 4.876, 6.328], [7.386, 9.263, 12.77], [4.449, 1.994, 9.873], [4.819, 8.792, 13.277], [6.336, 0.711, 5.425], [4.261, 8.517, 10.421], [5.734, 6.557, 11.247], [6.229, 2.314, 7.465], [6.675, 6.532, 13.892], [5.281, 2.635, 15.357], [0.662, 1.818, 6.939], [0.393, 9.435, 6.332], [3.767, 2.085, 8.399], [6.037, 2.273, 5.867], [2.039, 2.406, 6.363], [8.977, 3.139, 8.136], [6.831, 1.205, 8.465], [0.56, 0.15, 11.445], [0.237, 0.528, 6.032], [6.647, 10.227, 7.844], [4.456, 2.57, 5.726], [3.451, 2.866, 6.982], [8.657, 8.837, 11.907], [1.895, 8.942, 5.89], [4.517, 3.503, 12.177], [9.952, 2.892, 6.854], [6.951, 3.549, 5.356], [3.434, 4.455, 7.264], [9.718, 8.455, 5.738], [8.378, 7.651, 6.273], [2.98, 3.056, 12.594], [1.779, 3.78, 10.02], [3.227, 8.516, 6.745], [9.846, 9.915, 12.174], [10.302, 5.2, 11.651], [1.689, 0.464, 12.599], [3.613, 6.975, 6.417], [5.478, 2.306, 12.732], [6.444, 7.753, 9.083], [6.135, 9.835, 6.347], [8.429, 6.216, 10.091], [0.512, 7.299, 9.183], [8.076, 0.096, 16.535], [0.296, 9.447, 7.945], [5.799, 5.492, 6.722], [6.24, 5.756, 12.528], [1.328, 9.585, 10.439], [1.49, -0.507, 22.532], [5.325, 8.247, 22.052], [8.773, 4.772, 18.463], [0.122, -0.503, 24.004], [9.05, 6.735, 19.918], [9.327, 1.243, 23.632], [1.49, 6.493, 22.53], [9.327, 8.241, 23.634], [2.698, 3.079, 16.584], [0.246, 8.599, 15.882], [3.945, -0.47, 20.289], [8.946, 8.295, 17.733], [5.37, 6.496, 24.011], [7.57, 6.412, 18.467], [8.182, -0.507, 24.06], [5.021, 4.791, 19.946], [2.602, 1.243, 22.248], [10.218, 4.861, 19.904], [3.971, 3.009, 20.15], [2.411, 7.285, 16.235], [0.123, 6.496, 24.005], [8.182, 2.994, 24.059], [4.075, 8.242, 23.636], [6.739, 6.493, 22.537], [6.484, 8.275, 18.44], [0.075, 4.749, 22.047], [2.603, -0.44, 18.748], [7.85, 1.243, 22.248], [3.693, 4.719, 18.308], [9.146, -0.498, 19.862], [7.714, 3.06, 18.705], [1.49, 2.993, 22.531], [5.01, 8.234, 19.93], [8.182, 6.492, 24.061], [5.371, -0.505, 24.009], [7.851, 4.744, 22.248], [6.551, 1.245, 18.533], [5.104, 1.246, 19.958], [7.853, 8.242, 22.248], [5.371, 2.995, 24.011], [4.074, 4.743, 23.637], [2.405, 6.544, 11.469], [1.302, 2.747, 20.416], [4.075, 1.242, 23.638], [7.59, -0.512, 18.536], [3.753, 1.182, 18.384], [0.076, 8.248, 22.048], [5.324, 4.748, 22.053], [3.939, 6.489, 20.154], [0.122, 2.994, 24.003], [2.93, 2.994, 24.059], [9.158, 1.464, 18.177], [1.241, 1.236, 18.219], [10.435, 1.303, 19.883], [6.477, 6.395, 20.264], [6.74, -0.508, 22.537], [6.47, -0.52, 20.37], [9.23, 2.977, 20.14], [7.436, 6.442, 16.332], [2.93, -0.507, 24.059], [1.176, 5.706, 10.354], [0.075, 1.248, 22.046], [2.604, 8.244, 22.244], [1.218, -0.478, 20.362], [9.326, 4.743, 23.633], [6.738, 2.994, 22.537], [5.324, 1.248, 22.053], [2.509, 2.995, 18.692], [1.994, 8.696, 14.137], [2.929, 6.493, 24.058], [10.254, 8.296, 20.091], [2.602, 4.744, 22.246], [2.366, 9.824, 16.389], [3.597, 8.366, 18.46], [6.376, 6.939, 15.371], [6.258, 4.652, 18.217], [4.662, 4.299, 16.413], [1.721, 1.402, 15.889], [10.336, 7.903, 17.216], [9.043, 7.334, 12.372], [0.063, 6.445, 17.275], [6.48, 8.482, 15.269], [7.936, 2.691, 16.557], [1.134, 4.516, 18.629], [4.974, 4.831, 12.941], [1.073, 6.61, 20.347], [6.182, 0.346, 14.374], [3.073, 8.467, 12.154], [5.025, 6.373, 15.74], [3.654, 1.016, 13.945], [0.827, 8.556, 18.293], [6.493, 3.068, 20.381], [2.343, 6.476, 18.424], [10.057, 1.498, 15.753], [1.91, 8.542, 15.61], [8.8, 1.438, 16.601]]}, "notes_on_the_results": {"known_limit": "The melt's height was fixed by an assumed volume for each oxide, mostly near its crystal's, so the added thickness largely repeats that input, and says little about which volumes suit a glass. Also, the blank's own HfO₂ opens about two Si–O–Si bridges a cell, and leaves about four more oxygens on one Si, so a gain in bridges against the blank needn't mean that a layer makes any. "}, "run_times": ["melt and quench of 2 cells with the learned potential PET-MAD, 64 runs (168 atoms): 2,067 to 4,628 s each on 4 vCPUs (AMD EPYC, Intel Xeon).", "r²SCAN relaxation, 128 runs (168 atoms): 126 to 1,154 s each on 16 vCPUs (AMD EPYC, Intel Xeon).", "HSE06 single point, 4 runs (168 atoms): 426 to 1,003 s each on 16 vCPUs (AMD EPYC, Intel Xeon)."]}